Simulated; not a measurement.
{"formula": "RbPuV2O8", "space_group": "C2/m", "property": "relaxed structure and formation energy", "method": {"name": "r²SCAN+U (U = 1 eV on Pu and 1 eV on V)", "program": "dft", "known_error": "On 18 oxides and halides of Np and Pu in our tests, each left out of the fit of its elements' energies, it missed measured formation enthalpies by 0.04 eV per atom on average, but, partly against estimated enthalpies, it put some halides 0.05 to 0.27 too low."}, "notes": ["A learned potential took the relaxation's first steps, and DFT finished it. No distortion of lower symmetry was looked for, except any that an order of spins or orbitals brings, so the crystal may be unstable against one.", "The values with spin–orbit coupling rest on a further run, with no atom moved and the spins started along c. All the others leave it out.", "The hull is built from a list of measured and predicted phases of these elements, in the same method. Most of those were relaxed by a learned potential and then loosely by DFT, which in a few left the potential's cell as it was.", "The energies of the metals with a U, and of O₂, F₂ and Cl₂, each have a shift that is fitted to measured formation enthalpies.", "The density takes Pu's mass number as 244.", "A label such as O1 counts that element's sites, in the structure's order.", "The formation energy is relative to bcc Rb, Pu's fitted energy, V's fitted energy and O₂'s fitted energy.", "Our list of phases has no other structure of this formula, so none was compared.", "The moments on plutonium are the spins alone, without the orbital moment, which opposes the spin and is usually as large or larger. The real moments on plutonium, and their order, may be quite different, or they may vanish.", "Plutonium has no stable isotope, so this crystal is radioactive.", "The formation energy isn't corrected for spin–orbit coupling.", "In our tests on NpO₂ and PuO₂, the gap in r²SCAN+U was 0.9 to 1.4 eV too narrow (against the measured gaps in McCleskey et al., J. Appl. Phys. 113, 013515, 2013).", "r²SCAN+U can choose the wrong magnetic order, or give one to a crystal that really has none."], "caution": "Some of these results are doubtful; see the notes after them.", "values": {"formation_energy_eV_per_atom": -2.555, "energy_above_hull_meV_per_atom": 48, "band_gap_eV": 1.52, "gap_is_direct": true, "least_direct_gap_eV": 1.52, "density_g_per_cm3": 4.2, "volume_Å3_per_atom": 18.42, "magnetic_order": "ferromagnetic", "kind_of_order_is_decided_in_this_method": false, "net_moment_μB_per_formula_unit": 3.0, "band_gap_with_spin_orbit_eV": 1.5, "dimensions_of_bonding": 3, "is_polar": false, "nearest_neighbours_Å": {"V–O": 1.61, "Pu–O": 2.12, "Rb–O": 2.99}, "neighbours": {"Rb": "10 O (4 at 2.99, 2 at 3.07 and 4 at 3.49 Å)", "Pu": "6 O (2 at 2.12 and 4 at 2.13 Å) [PuO₆ octahedron]", "V": "4 O (1 at 1.61, 1 at 1.73 and 2 at 1.76 Å) [VO₄ tetrahedron]", "O1": "1 V at 1.73 Å and 1 Pu at 2.12 Å", "O2": "1 V at 1.61 Å and 3 Rb (1 at 3.07 and 2 at 3.49 Å)", "O3": "1 V at 1.76 Å, 1 Pu at 2.13 Å and 1 Rb at 2.99 Å"}, "shortest_distances_of_other_pairs_Å": {"Pu–V": 3.63, "Rb–V": 3.92}, "lowest_mixture_of_other_formulas": [{"formula": "Rb3V5O14", "space_group": "P31m", "share_of_atoms": 0.458, "formation_energy_eV_per_atom": -2.413, "structure_is_from": "the Materials Project"}, {"formula": "PuO2", "space_group": "Fm-3m", "share_of_atoms": 0.25, "formation_energy_eV_per_atom": -3.613, "structure_is_from": "the Materials Project"}, {"formula": "RbV3O8", "space_group": "P2_1/m", "share_of_atoms": 0.25, "formation_energy_eV_per_atom": -2.376, "structure_is_from": "the Materials Project"}, {"formula": "O2", "share_of_atoms": 0.042}], "energy_above_that_mixture_meV_per_atom": 48}, "structure": {"cell": {"a": 9.208, "b": 5.855, "c": 8.218, "beta": 93.58}, "sites": [["Rb", "2a", 0, 0, 0], ["Pu", "2c", 0, 0, 0.5], ["V", "4i", 0.3698, 0, 0.7088], ["O", "4i", 0.2268, 0, 0.5614], ["O", "4i", 0.3129, 0, 0.8905], ["O", "8j", 0.0265, 0.2519, 0.317]], "relaxed_in": "r²SCAN+U (U = 1 eV on Pu and 1 eV on V)", "before_relaxation": {"source": "a calculated one from the Alexandria database", "space_group": "C2/m", "cell": {"a": 9.585, "b": 5.909, "c": 8.321, "beta": 91.87}, "sites": [["Rb", "2a", 0, 0, 0], ["Pu", "2c", 0, 0, 0.5], ["V", "4i", 0.359, 0, 0.7119], ["O", "4i", 0.2114, 0, 0.5784], ["O", "4i", 0.3114, 0, 0.9005], ["O", "8j", 0.0408, 0.2505, 0.3226]]}}, "notes_on_the_results": {"notes": ["Through its 6 O, Pu shares corners with 6 V. Through its 4 O, V shares corners with 3 Pu. That count leaves out Rb.", "The magnetic order is undecided, since the lowest states are too close to rank with confidence.", "Occupations of the f and d shells' natural orbitals, out of 1 for each spin, with U = 1 eV on Pu and 1 eV on V: Pu, majority 0.98 × 3, 0.31, 0.30, 0.28, 0.01 and minority 0.21, 0.20, 0.19, 0.07 × 2, 0.06, 0.00; V, majority 0.38, 0.34 × 2, 0.30, 0.28 and minority 0.38, 0.34 × 2, 0.28, 0.27. These 5f orbitals are found without spin–orbit coupling, which would mix them, so the real states are combinations of them.", "The electrons with a U may settle in several states, and this is the lowest that a search found in this cell.", "The band gap is direct, at Γ. Both edges of the gap belong to the majority spin."]}, "run_times": {"relaxation_and_ground_state": ["The learned potential PET-OMat, first guess at the structure, which DFT may not use (12 atoms): 11 s on 4 vCPUs (AMD EPYC).", "r²SCAN+U single point, 12 runs: from 11 s (12 atoms, 30 k-points, light settings) to 74 s (24 atoms, 18 k-points, spin-polarised, light settings) on 4 vCPUs, summing to 6.5 min.", "r²SCAN+U single point, 7 runs (spin-polarised): from 35 s (12 atoms, 196 k-points) to 1.9 min (48 atoms, 16 k-points, light settings) on 16 vCPUs (Intel Xeon), summing to 6.6 min.", "r²SCAN+U search for the lowest filling of the orbitals, 2 runs (12 atoms, 16 k-points, spin-polarised, light settings): 12 to 25 s each on 4 vCPUs.", "r²SCAN+U relaxation (12 atoms, 48 k-points, spin-polarised, 13 steps): 2.5 min on 16 vCPUs (Intel Xeon).", "r²SCAN+U single point with band energies, 2 runs (12 atoms, 196 k-points, spin-polarised): 22 s (bands at 88 k-points) and 36 s (bands at 6 k-points) on 16 vCPUs.", "r²SCAN+U single point with band energies (12 atoms, 30 k-points, bands at 14 k-points, spin-polarised): 17 s on 4 vCPUs (AMD EPYC).", "r²SCAN+U+SOC single point with band energies (12 atoms, 30 k-points, bands at 14 k-points): 33 s on 16 vCPUs (AMD EPYC).", "Together these used 3.3 vCPU-hours."]}}